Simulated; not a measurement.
{"formula": "Cs2Cu3ZrF12", "space_group": "R-3m", "property": "magnetic ordering temperature, exchange couplings and magnons", "method": {"name": "r²SCAN+U (U = 3 eV on Cu) fit to collinear orders' energies, with a classical Monte Carlo", "program": "The DFT code and UppASD 6.0.2", "known_error": "Our tests had too few crystals with such spins to give its error."}, "notes": ["These values belong to the calculated collinear order, which may well not be the real one, and another order would have others.", "The couplings are from the energies of collinear orders, with the relaxed crystal held. 11 runs were made, in cells of up to 36 atoms. The k-meshes have 18 to 50 points. The order's distortion, which is averaged out of the structure, is left out of these runs too. It lowers the calculated order, so the model can understate that order's stability and its ordering temperature.", "The Curie–Weiss temperature is much rougher than an ordering temperature, and can have the wrong sign where couplings compete.", "With the same couplings, quantum spins S would have mean-field and Curie–Weiss temperatures (S + 1)/S times as large as these classical ones.", "With a U the couplings and magnons may still be too strong. Classical spins order too low, which can hide that in the temperature.", "The remaining notes are on the crystal's structure and ground state.", "A non-collinear magnetic order, of which none was calculated, may be lower.", "In our tests on five chlorides and bromides, the gap in r²SCAN with a U was up to 1.5 eV too narrow. We have tested no fluoride, whose gap may be several eV too narrow.", "r²SCAN+U can choose the wrong magnetic order, or give one to a crystal that really has none."], "caution": "Some of these results are doubtful; see the notes after them.", "values": {"curie_temperature_K": null}, "structure": {"cell": {"a": 7.164, "c": 20.408}, "sites": [["Cs", "6c", 0, 0, 0.3964], ["Cu", "9d", 0.5, 0, 0.5], ["Zr", "3a", 0, 0, 0], ["F", "18h", 0.13, 0.87, 0.1803], ["F", "18h", 0.1351, 0.8649, 0.9452]], "relaxed_in": "r²SCAN+U (U = 3 eV on Cu)", "starting_structure": "a measured one from the Crystallography Open Database"}, "ground_state": {"method": "r²SCAN+U", "program": "dft", "energy_above_hull_meV_per_atom": 5, "magnetic_order": "ferrimagnetic", "kind_of_order_is_decided_in_this_method": false}, "notes_on_the_results": {"notes": ["Without a U, this fit gave KCuF₃ five times its measured temperature, so with spins on Cu none of the figures below is given as a value.", "They are fitted to E = −Σ J e·e over pairs of unit vectors, so a positive J favours parallel spins. There are 5 couplings, out to 7.2 Å, which take in those of longer bonds. Of the couplings, 3 are too small to tell from none, and taken as none. The fit misses the energies by 0.05 meV per spin, where those energies span 23 meV per spin. The spins are Cu 1.0 μB, by the orders' net moments.", "The chief couplings in meV, each with the first atom's number of such neighbours and how their spins lie: Cu–Cu −8.3 (4 at 3.58 Å, 67% opposed), −0.33 (4 at 6.20 Å, 67% opposed).", "All of one atom's couplings add up to: Cu +11.6 meV. In such a sum each counts as positive where it favours this order. In the model, parallel spins lie 23 meV per spin above this order, with the structure held.", "Cooled in UppASD, the model ends in a spiral or canted state, 2.9 meV per spin below this order. That gain is 33.3% of the cooled state's energy. In that state the Cu–Cu pairs at 3.58 Å that are parallel in this order have a mean cosine of −0.50, and the Cu–Cu pairs at 3.58 Å that are opposed in this order have a mean cosine of −0.50.", "In a classical Monte Carlo (UppASD) the cooled state orders at 8.7 K, against 67 K in mean field. That state isn't the collinear order that was calculated. In one direction its order has next to no stiffness, since its layers or chains are hardly coupled or since couplings cancel, and a lone layer or chain of such spins never quite orders. So the Monte Carlo's figure is only an estimate: the temperature at which the order spreads across the finite sample that was simulated, or across one of its layers. Whether and where the real crystal orders would depend on its anisotropy and on quantum fluctuations, which are left out. The Curie–Weiss temperature is −134 K. In a ferrimagnet the Curie–Weiss temperature describes only the susceptibility far above the transition, and says little about the transition itself.", "The remaining notes are on the crystal's structure and ground state.", "The crystal lies 5 meV per atom above another structure of this formula, a measured one (COD 4000810) in space group P2_1/m.", "The magnetic order is undecided, since the lowest states are too close to rank with confidence.", "The gap depends on the order: in r²SCAN+U and on the same k-points, another state, with opposed spins and no net moment, has a gap that is 0.17 eV wider.", "In its magnetic order, a distortion shifts atoms by up to 0.01 Å, which is averaged out in the structure that is given."]}, "run_times": {"this_property": ["r²SCAN+U single point, 10 runs (spin-polarised): from 11 s (18 atoms, 50 k-points) to 42 s (36 atoms, 18 k-points) on 16 vCPUs (AMD EPYC), summing to 4.3 min.", "r²SCAN+U single point (18 atoms, 50 k-points, spin-polarised): 45 s on 4 vCPUs (AMD EPYC).", "UppASD, classical Heisenberg Monte Carlo temperature scan with the model's ground state (3 spins and 12 couplings per cell, supercells of some thousands of spins): 85 s on 16 vCPUs (AMD EPYC).", "Together these used 94 vCPU-minutes."]}}